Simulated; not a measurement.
{"formula": "YAuSn", "space_group": "F-43m", "property": "spin–orbit splittings at the band edges", "method": {"name": "r²SCAN with spin–orbit coupling", "program": "dft", "known_error": "In our tests on 11 semiconductors with no atom heavier than tellurium, r²SCAN's split-off energies were typically 5% under the measured ones (in Carrier and Wei, arXiv:cond-mat/0403409), while its gaps are usually too narrow, and its spin splittings have had only one test against measurement (Sakano et al., arXiv:1205.3005)."}, "notes": ["The bands, and so the gap, were made self-consistent with spin–orbit coupling, with no atom moved.", "The remaining notes are on the crystal's structure and ground state.", "In an intermetallic compound, boride, carbide or silicide of a transition metal, the gap in r²SCAN can be too wide as well as too narrow.", "With spin–orbit coupling a gap in r²SCAN is usually too narrow, so it needn't be nearer the real one than the gap without."], "values": {"r²SCAN_gap_without_the_coupling_eV": 0.13, "r²SCAN_gap_with_the_coupling_eV": 0.0}, "structure": {"cell": {"a": 6.697}, "sites": [["Y", "4a", 0, 0, 0], ["Au", "4c", 0.25, 0.25, 0.25], ["Sn", "4b", 0.5, 0.5, 0.5]], "relaxed_in": "r²SCAN", "starting_structure": "a calculated one from the Alexandria database"}, "ground_state": {"method": "r²SCAN", "program": "dft", "energy_above_hull_meV_per_atom": 0, "magnetic_order": "none"}, "notes_on_the_results": {"notes": ["With the coupling any gap is under 0.05 eV in this functional, so there are no band edges to tell of.", "The remaining notes are on the crystal's structure and ground state.", "Spin–orbit coupling takes the ground state's density of states at the Fermi level from 0.00 to 0.03 per eV per atom."]}, "run_times": {"this_property": ["r²SCAN+SOC single point with band energies (3 atoms, 6×6×6 k-mesh, with a search for the band edges over many further k-points): 11 s on 4 vCPUs (AMD EPYC)."]}}